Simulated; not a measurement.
{"formula": "K2WBr6", "space_group": "I4/m", "property": "a calculation that gave no result", "of": {"calculation": "magnetocrystalline anisotropy", "settings": {"functional": "r2SCAN", "self-consistent": false}}, "method": {"name": "magnetocrystalline anisotropy, for the crystal as relaxed in r²SCAN+U+rVV10 (U = 3 eV on W)", "program": "dft"}, "notes": ["The remaining notes are on the crystal's structure and ground state.", "The magnetic orders were compared without spin–orbit coupling, which is strong on W, and can change which is lowest.", "r²SCAN+U+rVV10 can choose the wrong magnetic order, or give one to a crystal that really has none."], "caution": "The crystal's structure or ground state is in some doubt; see the notes after the results.", "structure": {"cell": {"a": 7.025, "c": 11.175}, "sites": [["K", "4d", 0, 0.5, 0.25], ["W", "2a", 0, 0, 0], ["Br", "4e", 0, 0, 0.2329], ["Br", "8h", 0.1928, 0.3047, 0]], "relaxed_in": "r²SCAN+U+rVV10 (U = 3 eV on W)", "starting_structure": "a calculated one, made by putting other elements into a structure from the Materials Project or the Crystallography Open Database and relaxing it with the learned potential PET-OMat"}, "ground_state": {"method": "r²SCAN+U+rVV10", "program": "dft", "energy_above_hull_meV_per_atom": 0, "magnetic_order": "antiferromagnetic"}, "notes_on_the_results": {"notes": ["The anisotropy is not settled, since the spins' response to spin–orbit coupling could not be solved in second variation. Self-consistent runs, which don't need that response, weren't made.", "The remaining notes are on the crystal's structure and ground state.", "The gap in r²SCAN+U+rVV10 may be too narrow, but a U on Mo or W can also open a gap in a crystal that is really a metal."]}, "run_times": {"this_calculation": ["r²SCAN single point with force-theorem magnetic anisotropy, stopped by an error (18 atoms, 18 k-points, spin-polarised): 20 s on 16 vCPUs (AMD EPYC).", "r²SCAN single point, 2 runs (18 atoms, spin-polarised): 11 s (18 k-points) and 15 s (32 k-points) on 4 vCPUs (AMD EPYC).", "pymatgen, Ewald sums of magnetic dipoles: 1 s on 4 vCPUs (Intel Xeon).", "Together these used 7.1 vCPU-minutes."]}}